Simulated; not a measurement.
{"formula": "K5AuP2", "space_group": "P6_3/mmc", "property": "point defect", "of": {"defect": "P vacancy"}, "method": {"name": "r²SCAN+rVV10 supercell at one k-point, searched from several starting structures in PBEsol, corrected for its size, and set against HSE06's band edges", "program": "VASP 6.6.1, with our DFT code for the band edges and the permittivity, and pydefect 0.10.1 for the correction", "known_error": "Seven anion vacancies' levels were 0.6 eV from measured ones on average; formation energies were 0.5 eV off for Schottky and Frenkel pairs, nearly all in halides, and a like calculation of neutral oxygen vacancies was 0.8 eV off."}, "notes": ["Charges from +3 to −3 were calculated, in a supercell of 48 atoms whose images lie 9.7 Å apart. There, at one mean-value k-point, away from Γ, VASP relaxed 16 defect structures with PBEsol, and then, with r²SCAN+rVV10, the best at each charge that the defect held. A relaxation stops, often at its first step in the second functional, once it is predicted to gain under 4 meV more in the first or 8 meV in the second, and that gain is counted. One that runs out of steps may have up to 50 meV left. The size correction (after Kumagai and Oba) uses a static permittivity of 7.5 to 19.8 by axis."], "caution": "Some of these results are doubtful; see the notes after them.", "structure": {"cell": {"a": 5.597, "c": 18.645}, "sites": [["K", "2c", "1/3", "2/3", 0.25], ["K", "4e", 0, 0, 0.1466], ["K", "4f", "1/3", "2/3", 0.049], ["Au", "2d", "1/3", "2/3", 0.75], ["P", "4f", "1/3", "2/3", 0.6221]], "relaxed_in": "r²SCAN+rVV10", "starting_structure": "a measured one from the Crystallography Open Database"}, "values": {"host_band_gap_eV": 1.23, "stable_charges": [1, 0], "transition_levels": [{"charges": "+1/0", "above_valence_band_eV": 1.11, "below_conduction_band_eV": 0.12}], "formation_energy_with_fermi_level_at_valence_band_top_eV": {"+2": 0.64, "+1": 0.27, "0": 1.38, "-1": 2.84, "-2": 4.59}, "formation_energy_with_fermi_level_in_mid_gap_eV": 0.88, "growth_for_these_energies": {"favours_the_defect": "most", "chemical_potentials_from_elements_at_0_K_eV": {"P": -1.6}, "in_equilibrium_with": ["elemental K", "solid K₂AuP from the Materials Project"]}, "opposite_growth": {"chemical_potentials_from_elements_at_0_K_eV": {"P": -0.96}, "in_equilibrium_with": ["solid K₂AuP from the Materials Project", "solid K₅P₄ (structure by analogy)"], "adds_to_formation_energy_eV": 0.64}, "unpaired_electrons": {"+1": 0, "0": 1}}, "ground_state": {"method": "r²SCAN+rVV10", "program": "our DFT code", "energy_above_hull_meV_per_atom": 0, "magnetic_order": "none"}, "notes_on_the_results": {"notes": ["Aligned by the mean electrostatic potential, HSE06's valence-band top lies 0.28 eV below r²SCAN+rVV10's, and its conduction-band bottom 0.13 eV above r²SCAN+rVV10's, whose gap is 0.83 eV with the supercell's settings. These values leave out spin–orbit coupling, which hardly changes the ground state's gap. Unless it is said below, a deep level stays put while those edges move, so its depth changes by that edge's shift.", "No negative state was found to be stable in the gap (though the crossing (0/−1) lies only 0.23 eV inside the conduction band).", "At a charge of +1, its nearest Au (at first 2.38 Å away) moves about 0.3 Å inwards. At a charge of 0, with one unpaired electron and 37% of the atoms' spin on three K and one Au, its nearest Au (at first 2.38 Å away) moves about 0.1 Å inwards.", "With the Fermi level at the valence-band top, the formation energy is 6.80 eV at a charge of −3. By these runs that charge is never stable, and in a larger cell the defect may not keep it.", "At a charge of +2, where it isn't stable, the last carriers may be the band's own, which only so small a cell holds near the defect.", "The remaining notes are on the crystal's structure and ground state.", "At its size, the gap in r²SCAN+rVV10 is typically 20 to 40% too narrow, by our tests, and can be under half the real one."]}, "run_times": {"this_property": ["Our DFT code, r²SCAN single point, 2 runs (16 atoms): 14 s (32 k-points) and 22 s (98 k-points) on 4 vCPUs (AMD EPYC).", "Our DFT code, r²SCAN single point with band energies (16 atoms, 72 k-points, bands at 47 k-points): 10 s on 16 vCPUs (AMD EPYC).", "Our DFT code, r²SCAN single point with band energies (16 atoms, 72 k-points, bands at 8 k-points): 22 s on 4 vCPUs (AMD EPYC).", "Our DFT code, HSE06 single point with band energies (16 atoms, 50 k-points, bands at 1 k-point): 73 s on 32 vCPUs (AMD EPYC).", "Our DFT code, r²SCAN single point with band energies (16 atoms, 54 k-points, bands at 4 k-points): 12 s on 4 vCPUs (AMD EPYC).", "Our DFT code, r²SCAN DFPT Γ-point phonons, permittivity and Born charges with their ground state (16 atoms, 72 k-points, further k-points of its own for the field's response): 91 s on 16 vCPUs (AMD EPYC).", "Our DFT code, r²SCAN DFPT Γ-point phonons with their ground state (16 atoms, 243 k-points): 1.7 min on 16 vCPUs (AMD EPYC).", "pydefect, finite-size charge corrections, 20 runs: 2 to 3 s each on 4 vCPUs, summing to 46 s.", "Its runs, timed or not, include those on the perfect crystal, and any on an element, but not those behind its hull of competing phases."]}}